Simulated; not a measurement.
{"property": "binding of a point defect to a dislocation", "host": "AlP", "host_structure": "zinc-blende", "dislocation": "30° Shockley partial", "burgers_vector": "1/6⟨112⟩, 2.24 Å long", "line": "⟨110⟩", "glide_plane": "{111}", "core": "P core", "form": "glide set, with its core atoms paired along the line", "defect": "Zn in place of Al", "series": ["Substitutes for Al, and its vacancy, at the 30° Shockley partial (P core) in AlP, by defect", "Zn in place of Al at the dislocations of AlP, by dislocation"], "definition": "The defect's energy in the perfect crystal less that at its best place found at the core, each over the same cell without it, so that a positive value means attraction. The defect is defined by the atoms added and removed, and may take any shape. The main value has the Fermi level at the middle of each method's own gap, and on each side the charge that HSE06 makes stable there, among those found. The cores' own bands keep their filling.", "cell": "A periodic cell of 576 atoms, 15.5 Å long along the line, has two straight dislocations of opposite sign, joined by a ribbon of intrinsic stacking fault. Each lies 19 Å from the nearest other, and the cell was strained to cancel its mean stress, except along the line. The two cores are chemically unlike, and can carry opposite charges, which shifts each one's electrostatic potential. One dislocation takes the defect.", "method": "Plane-wave PAW DFT in our DFT code, at 0 K, with no vibrations or spin–orbit coupling. Every run has a cutoff of 330 eV (the middle of its fade, and below the program's default for many elements) and Gaussian smearing of 0.01 eV. r²SCAN relaxed the structures, at its own lattice. The values in HSE06 and a dielectric-dependent r²SCAN hybrid (13.6% exact exchange, which is 1/ε∞ in r²SCAN) are single points on those. Each supercell's energy follows our DFT code's search for lower electronic states, magnetic ones included. The reference is a perfect supercell of 576 atoms with the same length along the line. Forces are under 0.02 eV/Å, at the k-point (¼, ¼, ¼). Charged cells have Kumagai and Oba's correction, with r²SCAN's static permittivity (a mean of 9.5), and the two cells are aligned by the potential at the atoms farthest from the cores. A charge counts only where our own test finds its carriers bound to the defect, and not spread through the cell or along a core. A carrier that only a hybrid's own relaxation would trap is missed.", "search": "At the core the learned potential PET-MAD made 67 relaxations, from unlike sites and from random leaps. At each charge of the main search another learned potential relaxed 47 starts. DFT relaxed 22 structures: the lowest of those and some sites picked for their strain or bonding, and at other charges its own lowest and some with a bond opened. The perfect crystal was searched likewise, with 7 in DFT.", "known_errors": "This kind of calculation missed its small check against measurements. In Si, r²SCAN binds neutral O 44% and neutral B 90% more strongly than measured, and neutral Au 53% more weakly, though measurements average over sites. A weaker check of sites, mostly against images of nitride alloys, passed with 9 of 10: in eight cases in GaN, AlN and diamond (four from one experiment) r²SCAN puts the solute on the observed side of the core, as its size alone would, and in GaN it picks the dislocation that gathers more Al, but not the one that gathers more Mg. Binding energies in other hosts, and the charge levels, are unchecked. In 15 repeats, a cell with 1.8 times the atoms changed r²SCAN's binding by 0.025 eV (3%) on average, and by up to 0.08 eV (20%) for a charged dopant in GaAs. In 5, a longer line changed it by 0.016 eV (1%) on average. In 29 random cases, two searches from different seeds, one twice as wide and neither with exchanges of atoms, gave main values within 0.05 eV in 25. For a vacancy and an interstitial in SiC they differed by 0.6 and 0.7 eV (19 and 66%). In 6 cases the energy at some charge differed by over 0.1 eV, so the other charges and the levels are less sure. On 67 bindings in 14 semiconductors, r²SCAN in VASP differed by 0.024 eV (2%) on average, and at most by 0.18 eV (43%), for Cu in InP. That leaves out five in which VASP ended in another spin state, and those in which it gave no value. In 58 tests of r²SCAN, PBEsol and RPBE on small cells, these settings gave forces within 0.5% of those at 600 eV with the default cores.", "doubts": ["A charged defect's binding here includes the electrostatic potential of a charged line, which depends on the distance to the other core, and in a real crystal on its screening.", "Some of these results are doubtful; see the notes after them."], "charge": {"at_the_core": -1, "in_the_perfect_crystal": -1}, "binding_energy_eV": {"r²SCAN": 0.42, "HSE06": 0.46, "dielectric-dependent r²SCAN hybrid": 0.45}, "agreement": "All find attraction. They span 0.04 eV, or 9% of their mean size.", "by_charge": {"+1": {"r²SCAN at the core": "changes the other dislocation's bonds, probably by passing carriers to it", "r²SCAN in the perfect crystal": "leaves holes in a band"}, "0": {"r²SCAN at the core": "changes the other dislocation's bonds, probably by passing carriers to it", "r²SCAN in the perfect crystal": "4 P at 2.36–2.41 Å, 1.0 μB"}, "−1": {"r²SCAN at the core": "4 P at 2.38–2.47 Å, 0.0 μB", "r²SCAN in the perfect crystal": "4 P at 2.37 Å, 0.0 μB", "binding_eV": {"r²SCAN": 0.42, "HSE06": 0.46}}, "−2": {"r²SCAN at the core": "4 P at 2.38–2.49 Å, 1.0 μB, but not stable while the clean core is neutral, so the core itself may hold these carriers", "r²SCAN in the perfect crystal": "not calculated"}, "−3": {"r²SCAN at the core": "4 P at 2.35–2.47 Å, 0.0 μB, but not stable while the clean core is neutral, so the core itself may hold these carriers", "r²SCAN in the perfect crystal": "not calculated"}}, "charge_levels": {"about": "Transitions between the charges that count, in eV above the perfect crystal's valence edge, so with no shallow, hydrogen-like ones. HSE06 has only the charges that r²SCAN makes stable in or near its gap, at the core or in the crystal. The core's are given only within the window in which the clean core stays neutral, as judged by the clean array's bands and by opening a bond to trap two carriers.", "r²SCAN": {"crystal's_gap": 1.92, "in_the_perfect_crystal": {"0/−1": 0.15}, "window": [1.04, 1.38], "at_the_core": "none found", "binding_eV_with_the_Fermi_level_at_the_window's_ends": [0.42, 0.42]}, "HSE06": {"crystal's_gap": 2.28, "in_the_perfect_crystal": {"0/−1": 0.19}, "window": [1.08, 1.72], "at_the_core": "none found", "binding_eV_with_the_Fermi_level_at_the_window's_ends": [0.46, 0.46]}}, "by_place": {"about": "r²SCAN's binding at each unlike place that it relaxed, with the charge −1 there and in the perfect crystal. It leaves out 1 where the defect didn't hold that charge or the other dislocation changed, which may be lower.", "columns": ["x from the core's middle (Å)", "y", "the clean site's volume (% over the crystal's)", "nearest atoms", "binding (eV)"], "rows": [[1.8, 0.2, 8.7, "4 P at 2.38–2.47 Å", 0.42], [-2.2, 0.3, 8.1, "4 P at 2.38–2.46 Å", 0.41], [0.4, 3.3, 2.9, "4 P at 2.35–2.47 Å", 0.3], [1.9, 0.3, -0.5, "4 P at 2.35–2.39 Å", 0.28], [0.9, -6.2, -2.7, "4 P at 2.33–2.36 Å", 0.03], [-8.6, 9.8, 0.1, "4 P at 2.37 Å", -0.02, "between the dislocations"]]}, "structures_in_r²SCAN": {"about": "Of the main states. Atoms are given in Å from the guest, with z along the line, and at the core y normal to {111}. The crystal's nearest neighbours are 2.37 Å apart. A Löwdin charge depends on its basis, and suits only a comparison of the two places.", "clean_core": {"period_ang": 7.75, "in_7.75_ang_of_line": {"rings_of_3_4_5_or_7_atoms": {"5": 3}, "atoms_without_their_four_usual_neighbours": {"P bonded to 3 Al and 1 P": 2}}, "shortest_and_longest_bonds_ang": {"Al–P": [2.32, 2.46], "P–P": [2.28, 2.28]}, "least_and_greatest_bond_angle_deg": [90, 125]}, "at_the_core": {"ang_from_the_core's_middle": 1.8, "side": "level with its middle", "clean_site's_Voronoi_volume_percent_over_the_crystal's": 8.7, "clean_site's_neighbours": {"P": 4}, "electron's_potential_energy_at_the_clean_site_over_the_far_atoms'_eV": -0.55, "nearest_atoms": "4 P at 2.38–2.47 Å", "ang_off_its_site": 0.01, "host_atoms_that_moved_over_0.3_bonds": 0, "Lowdin_charge_e": 1.27, "moment_added_to_the_cell_muB": 0.0, "charge_correction_eV": 0.08, "atoms": ["Zn 0.00 0.00 0.00", "P 1.29 -0.83 1.82", "P -0.25 2.31 -0.57", "P 1.06 -0.77 -2.02", "P -2.02 -0.95 1.05", "Al -1.41 3.09 1.28", "Al 0.14 -0.01 3.65", "Al 1.98 3.14 -0.46", "Al -2.03 -3.23 0.37", "Al 3.43 0.01 1.73", "Al 1.26 -3.11 -1.91", "Al 3.28 0.01 -2.14", "Al 1.33 -3.17 1.97", "P -1.99 -0.97 3.32", "P -0.20 2.33 3.29", "Al 0.16 0.00 -4.06", "Al -4.10 0.02 0.68", "Al -1.38 3.09 -2.56", "P 3.19 2.38 1.50"]}, "in_the_perfect_crystal": {"nearest_atoms": "4 P at 2.37 Å", "ang_off_its_site": 0.0, "host_atoms_that_moved_over_0.3_bonds": 0, "Lowdin_charge_e": 1.29, "moment_added_to_the_cell_muB": 0.0, "charge_correction_eV": 0.08, "atoms": ["Zn 0.00 0.00 0.00", "P 1.12 -0.79 1.94", "P 1.12 -0.79 -1.94", "P 0.00 2.37 0.00", "P -2.24 -0.79 0.00", "Al 0.02 -0.01 3.85", "Al 2.20 3.16 0.00", "Al -2.24 -3.13 0.00", "Al 3.33 -0.01 1.94", "Al -3.34 -0.01 1.91", "Al -1.10 3.16 1.91", "Al 3.33 -0.01 -1.94", "Al 1.12 -3.13 1.94", "Al 0.02 -0.01 -3.85", "Al 1.12 -3.13 -1.94", "Al -1.10 3.16 -1.91", "Al -3.34 -0.01 -1.91"]}}, "notes_on_the_results": {"doubts": ["In r²SCAN the clean cell would itself take up charge at that Fermi level, so the neutral line isn't the true reference there."]}, "run_times": ["r²SCAN relaxation of the host alone in the dipole's cell, with a search for lower electronic states, in our DFT code (576 atoms): 26 s on one H100.", "a search of a defect's sites and shapes, with the learned potential PET-MAD, 2 runs (576 atoms): 196 to 206 s each on 16 vCPUs (AMD EPYC).", "r²SCAN relaxation of the defect in the dipole's cell, with a search for lower electronic states, in our DFT code, 22 runs (576 atoms): 26 to 126 s each on one H100.", "relaxations with a learned potential, and not DFT, 8 runs (576 atoms): 5 to 7 s each on one shared H100.", "r²SCAN relaxation of the host after the guest has left, in the dipole's cell, with a search for lower electronic states, in our DFT code (576 atoms): 39 s on one H100.", "HSE06 single point of the defect in the dipole's cell, with a search for lower electronic states, in our DFT code, 3 runs (576 atoms): 46 to 48 s each on one H100.", "HSE06 single point of the host alone in the dipole's cell, with a search for lower electronic states, in our DFT code (576 atoms): 45 s on one H100.", "r²SCAN relaxation of carriers that the clean core traps, in the dipole's cell, with a search for lower electronic states, in our DFT code, 2 runs (576 atoms): 28 to 35 s each on one H100.", "HSE06 single point of carriers that the clean core traps, in the dipole's cell, with a search for lower electronic states, in our DFT code (576 atoms): 48 s on one H100.", "dielectric-dependent r²SCAN hybrid single point of the defect in the dipole's cell, with a search for lower electronic states, in our DFT code (576 atoms): 78 s on one H100.", "dielectric-dependent r²SCAN hybrid single point of the host alone in the dipole's cell, with a search for lower electronic states, in our DFT code (576 atoms): 65 s on one H100.", "r²SCAN relaxation of the host alone in the perfect supercell, with a search for lower electronic states, in our DFT code (576 atoms): 24 s on one H100.", "r²SCAN relaxation of the defect in the perfect supercell, with a search for lower electronic states, in our DFT code, 7 runs (576 atoms): 26 to 68 s each on one H100.", "HSE06 single point of the defect in the perfect supercell, with a search for lower electronic states, in our DFT code, 2 runs (576 atoms): 48 to 57 s each on one H100.", "HSE06 single point of the host alone in the perfect supercell, with a search for lower electronic states, in our DFT code (576 atoms): 44 s on one H100.", "dielectric-dependent r²SCAN hybrid single point of the defect in the perfect supercell, with a search for lower electronic states, in our DFT code (576 atoms): 67 s on one H100.", "dielectric-dependent r²SCAN hybrid single point of the host alone in the perfect supercell, with a search for lower electronic states, in our DFT code (576 atoms): 68 s on one H100."]}